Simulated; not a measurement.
{"formula": "Ir4Si5", "space_group": "P2_1/m", "property": "orbital make-up of the electronic states", "method": {"name": "r²SCAN, with Löwdin's projections of the states", "program": "our DFT code", "known_error": "In our tests on 61 crystals, our DFT code and VASP agreed within 0.05 eV on a centre and 1 point on a share nine times in ten, but another choice of orbitals often changes a share by 10 to 60% of itself, and typically moves a centre by 0.1 eV, or by 0.3 for an early metal's d and 0.7 for a metal's p."}, "notes": ["Our DFT code projects the states on free atoms' orbitals, made orthogonal by Löwdin's method, and our own script averages over energy, so counts and shares are approximate.", "A shell's centre is the mean energy of the middle 80% of its filled states, over all its element's atoms, and its marks are the means around their 10% and 90% points. Its count includes its share of the bonds, so a formally empty shell has one too.", "Energies are from the Fermi level, and states are counted down to −12 eV, or −17 for Si 3p. A shell may have gaps between its marks, so its centre is a mean and needn't be a level. Weight in a distant band can pull a mark far out, and the centre too.", "Densities of states are of both spins, and are converged to about 5%, except beside narrow peaks and in dips. Those at the Fermi level are averaged over about 0.1 eV, so beside a steep edge they take in its tail.", "The rest of the states lies in shells that aren't named, such as most elements' outer s, or in no orbital, as between the atoms. Most metals' empty p shells aren't projected on, so their neighbours' counts and shares take in part of that weight.", "These states are calculated without spin–orbit coupling, which would split Ir 5d."], "caution": "The crystal's structure or ground state is in some doubt; see the notes after the results.", "values": {"filled_shells": {"Ir 5d": {"electrons_per_atom": 8.1, "centre_eV": -3.78, "lower_mark_eV": -6.8, "upper_mark_eV": -1.4}, "Si 3p": {"electrons_per_atom": 2.7, "centre_eV": -4.98, "lower_mark_eV": -9.3, "upper_mark_eV": -1.4}}, "states_at_the_fermi_level_per_eV_per_atom": 0.14, "mean_states_per_eV_per_atom_in_ranges_from_the_fermi_level": {"−1.5 to 0 eV": 0.4, "−0.3 to 0 eV": 0.16, "0 to 0.3 eV": 0.13, "0 to 1.5 eV": 0.17}, "shares_at_the_fermi_level_percent": {"Ir 5d": 47, "Si 3p": 37, "the rest": 15}, "states_at_the_fermi_level_per_eV_per_atom_of_its_element": {"Ir 5d": 0.15, "Si 3p": 0.092}}, "structure": {"cell": {"a": 5.912, "b": 3.622, "c": 12.376, "beta": 100.15}, "sites": [["Ir", "2e", 0.1043, 0.25, 0.2733], ["Ir", "2e", 0.2178, 0.25, 0.0489], ["Ir", "2e", 0.2948, 0.25, 0.7305], ["Ir", "2e", 0.2995, 0.25, 0.5008], ["Si", "2e", 0.0298, 0.25, 0.8583], ["Si", "2e", 0.4677, 0.25, 0.2246], ["Si", "2e", 0.4944, 0.25, 0.922], ["Si", "2e", 0.6438, 0.25, 0.6372], ["Si", "2e", 0.8917, 0.25, 0.4256]], "relaxed_in": "r²SCAN", "starting_structure": "a calculated one from the Materials Project"}, "ground_state": {"method": "r²SCAN", "program": "our DFT code", "energy_above_hull_meV_per_atom": 0, "magnetic_order": "none"}, "notes_on_the_results": {"notes": ["Within 1.5 eV of the Fermi level the density of states, per eV and atom and averaged over about 0.1 eV, is highest (0.64) at the lower end of that range. Within 1.5 eV of the Fermi level it is lowest (0.11) at +0.65 eV.", "The remaining notes are on the crystal's structure and ground state.", "Learned potentials relaxed some other structures of this formula and put them higher, and DFT didn't calculate them, so one may still be lower."]}, "run_times": {"this_property": ["Our DFT code, r²SCAN single point with density of states (18 atoms, 180 k-points, 1,188-point k-mesh for the density of states): 82 s on 16 vCPUs (Intel Xeon)."]}}